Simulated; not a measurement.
{"formula": "Cs3Cu5O4", "space_group": "P2_1/c", "property": "electric field gradients and quadrupole couplings", "method": {"name": "r²SCAN", "program": "dft", "known_error": "In our tests on 74 crystals, 83 quadrupole couplings of various elements lay typically 10% from the measured ones, and within 25% four times in five, though small ones can be far off."}, "notes": ["The gradients are for atoms at rest. Vzz is the tensor's principal value of largest size. A coupling is the size of eQVzz/h, for the isotope's tabulated quadrupole moment Q (Stone, IAEA, INDC(NDS)-0833, 2021). A site's number counts its element's sites in the structure's order.", "The remaining notes are on the crystal's structure and ground state.", "r²SCAN puts Cu's and Ag's filled d levels too high, so such a compound's gap is typically 0.8 to 1.5 eV too narrow, and can close."], "values": {"sites": {"Cs1": {"Vzz_1e21_V_per_m2": 10.6, "asymmetry": 0.55, "isotope": "133Cs", "quadrupole_coupling_size_MHz": 0.882, "highest_NQR_line_MHz": 0.183}, "Cs2": {"Vzz_1e21_V_per_m2": 9.59, "asymmetry": 0.77, "isotope": "133Cs", "quadrupole_coupling_size_MHz": 0.795, "highest_NQR_line_MHz": 0.16}, "Cs3": {"Vzz_1e21_V_per_m2": -7.61, "asymmetry": 0.19, "isotope": "133Cs", "quadrupole_coupling_size_MHz": 0.631, "highest_NQR_line_MHz": 0.135}, "Cu1": {"Vzz_1e21_V_per_m2": -8.28, "asymmetry": 0.05, "Vzz_axis": "towards a neighbouring O", "isotope": "63Cu", "quadrupole_coupling_size_MHz": 44.0, "highest_NQR_line_MHz": 22.0}, "Cu2": {"Vzz_1e21_V_per_m2": -8.56, "asymmetry": 0.07, "Vzz_axis": "towards a neighbouring O", "isotope": "63Cu", "quadrupole_coupling_size_MHz": 45.5, "highest_NQR_line_MHz": 22.8}, "Cu3": {"Vzz_1e21_V_per_m2": -7.99, "asymmetry": 0.06, "Vzz_axis": "towards a neighbouring O", "isotope": "63Cu", "quadrupole_coupling_size_MHz": 42.5, "highest_NQR_line_MHz": 21.3}, "Cu4": {"Vzz_1e21_V_per_m2": -9.06, "asymmetry": 0.08, "Vzz_axis": "towards a neighbouring O", "isotope": "63Cu", "quadrupole_coupling_size_MHz": 48.2, "highest_NQR_line_MHz": 24.1}, "Cu5": {"Vzz_1e21_V_per_m2": -8.26, "asymmetry": 0.12, "Vzz_axis": "towards a neighbouring O", "isotope": "63Cu", "quadrupole_coupling_size_MHz": 44.0, "highest_NQR_line_MHz": 22.0}, "O1": {"Vzz_1e21_V_per_m2": -5.9, "asymmetry": 0.12, "isotope": "17O", "quadrupole_coupling_size_MHz": 3.66, "highest_NQR_line_MHz": 1.09}, "O2": {"Vzz_1e21_V_per_m2": 0.83, "asymmetry": 0.7, "isotope": "17O", "quadrupole_coupling_size_MHz": 0.513, "highest_NQR_line_MHz": 0.143}, "O3": {"Vzz_1e21_V_per_m2": -6.43, "asymmetry": 0.12, "isotope": "17O", "quadrupole_coupling_size_MHz": 3.98, "highest_NQR_line_MHz": 1.19}, "O4": {"Vzz_1e21_V_per_m2": -1.15, "asymmetry": 0.62, "isotope": "17O", "quadrupole_coupling_size_MHz": 0.713, "highest_NQR_line_MHz": 0.201}}}, "structure": {"cell": {"a": 10.338, "b": 7.524, "c": 14.801, "beta": 106.24}, "sites": [["Cs", "4e", 0.1037, 0.1704, 0.0932], ["Cs", "4e", 0.2764, 0.7011, 0.0817], ["Cs", "4e", 0.3209, 0.0899, 0.8917], ["Cu", "4e", 0.0665, 0.074, 0.3711], ["Cu", "4e", 0.0643, 0.68, 0.74], ["Cu", "4e", 0.2941, 0.5662, 0.8562], ["Cu", "4e", 0.4295, 0.0445, 0.2329], ["Cu", "4e", 0.4716, 0.2057, 0.6276], ["O", "4e", 0.0044, 0.2072, 0.8852], ["O", "4e", 0.1339, 0.6518, 0.8676], ["O", "4e", 0.3995, 0.0742, 0.1074], ["O", "4e", 0.4597, 0.021, 0.3596]], "relaxed_in": "r²SCAN", "starting_structure": "a measured one from the Crystallography Open Database"}, "ground_state": {"method": "r²SCAN", "program": "dft", "energy_above_hull_meV_per_atom": 0, "magnetic_order": "none"}, "notes_on_the_results": {"notes": ["By Löwdin's projections, Cu1's d orbitals hold 9.61 electrons, and dxy + dx²−y² − (dxz + dyz)/2 − dz² is +0.33, with z along the axis of Vzz; Cu2's d orbitals hold 9.61 electrons, and dxy + dx²−y² − (dxz + dyz)/2 − dz² is +0.33, with z along the axis of Vzz; Cu4's d orbitals hold 9.61 electrons, and dxy + dx²−y² − (dxz + dyz)/2 − dz² is +0.33, with z along the axis of Vzz. These counts move charge from anions to cations, so they compare only between sites with like neighbours, and to about 0.03 electron. A positive imbalance makes Vzz more positive, but uneven p orbitals, which aren't counted, often outweigh it."]}, "run_times": {"this_property": ["r²SCAN single point with electric field gradients (48 atoms, 36 k-points): 32 s on 16 vCPUs (AMD EPYC).", "r²SCAN single point (48 atoms, 36 k-points): 2.2 min on 16 vCPUs (Intel Xeon).", "Together these used 44 vCPU-minutes."]}}